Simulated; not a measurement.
{"formula": "NbCo2Cu", "space_group": "P4/mmm", "property": "magnetocrystalline anisotropy and orbital moments", "method": {"name": "r²SCAN with spin–orbit coupling, in the projected form, by second variation, summed by tetrahedra, without the spins' canting", "program": "dft", "known_error": "On 20 ferromagnetic metals in our tests, given their measured structures and orders, it had the measured easy direction for 16 and the anisotropy constant within a factor of two for 10, but another order can reverse its sign. r²SCAN has no unique form for spins that can tilt. On 60 random magnets with small cells, in the DFT code but with smearing, older PAW data and coarser k-meshes, the spin–orbit part in its multicollinear form, which we trust less, differed from the projected form's by a median of 21%, and had the other sign for 6."}, "notes": ["The anisotropy is for 0 K, and includes the dipolar energy. We haven't tested the orbital moments against measurements.", "The remaining notes are on the crystal's structure and ground state.", "r²SCAN puts the magnetic metals Cr, Fe and Co too low in energy beside many of their compounds, so one that has been made can seem unstable, most of all where that element is among its competing phases.", "r²SCAN can give a metal moments that are too large, or that the real one lacks, and can choose the wrong order."], "values": {"anisotropy_constant_MJ_per_m3": 0.29, "anisotropy_energy_meV_per_magnetic_atom": 0.044, "easy_axis": "c", "direction_is_clear_of_the_k_point_error": true, "orbital_moments_μB": {"spins along c": {"Co": 0.036}, "spins along a": {"Co": 0.037}}}, "structure": {"cell": {"a": 3.828, "c": 3.344}, "sites": [["Nb", "1a", 0, 0, 0], ["Co", "2e", 0, 0.5, 0.5], ["Cu", "1c", 0.5, 0.5, 0]], "relaxed_in": "r²SCAN", "starting_structure": "a calculated one from the Alexandria database"}, "ground_state": {"method": "r²SCAN", "program": "dft", "energy_above_hull_meV_per_atom": 112, "magnetic_order": "antiferromagnetic"}, "notes_on_the_results": {"notes": ["In the calculated order, spins are parallel out to 2.71 Å, and opposed in all of the Co–Co pairs at 3.34 Å and in none at 3.83 Å. The real crystal's pattern can be another.", "Spin–orbit coupling is added to the collinear state by second variation. In r²SCAN the spin moments within atomic spheres are Co ±0.92 μB.", "The easy axis is c. Spins at right angles to it, along a, cost 0.044 meV per magnetic atom more, so K = 0.286 MJ/m³, to within about 0.010 from the k-points and how they are summed.", "In meV per magnetic atom, the energy along a less that along c is made of +0.055 from spin–orbit coupling in second variation with smearing, −0.001 from removing the smearing and −0.011 from the dipolar fields between the atoms (without a sample's shape). Half the change in each element's spin–orbit energy is Nb +0.033, Co +0.033, Cu −0.012. That splits what two elements cause together equally between them, and would add up to the first part if second order were exact.", "Orbital moments are means over a site's atoms, projected on orthogonalised (Löwdin) atomic orbitals, in second variation, and positive where parallel to the atom's spin.", "The dipolar part is summed over the spin density of the run without spin–orbit coupling. It leaves out each atom's field on itself, taking an atom to be all the points that lie nearest to it. With touching spheres as the atoms, it would be −0.010 meV per magnetic atom, in place of −0.011.", "In its projected form, r²SCAN sees the spin density only along the direction that is being tested, so a tilt of the spins away from that direction has no exchange field. Symmetry lets the spins cant when they lie along some of these directions. The projected form leaves out the energy of that canting, which can exceed the whole anisotropy, and reverse its sign.", "The finest k-mesh has 3,456 points. The directions' energies are summed on it by tetrahedra, which have no smearing but converge more slowly with the k-mesh. The density, the spin and orbital moments and the elements' shares have a Gaussian smearing of 0.1 eV. The PAW data and the cutoff, of 561 eV, are the defaults of the DFT code."]}, "run_times": {"this_property": ["r²SCAN single point (8 atoms, 432 k-points, spin-polarised): 39 s on 4 vCPUs (Intel Xeon).", "NumPy and SciPy, dipolar sum over the spin density: 5 s on 4 vCPUs (Intel Xeon).", "r²SCAN single point with force-theorem magnetic anisotropy, continued from the converged state (8 atoms, 432 k-points, 3,456-point k-mesh for the non-self-consistent bands, spin-polarised): 5.3 min on 4 vCPUs (Intel Xeon).", "Together these used 24 vCPU-minutes."]}}